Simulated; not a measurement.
{"material": "Fd-3m LaRh₂(111) on P-31m Ta₂N(0001)", "family": "joints between two conductors", "design": {"substrate": "Ta2N", "film": "LaRh2", "fit": 1}, "method": "One abrupt interface between two stoichiometric slabs in vacuum, at 0 K, with the film strained to the substrate. Indices are on the axes of each space group's standard setting. Each crystal was relaxed beforehand in r²SCAN+rVV10 in VASP. The learned potential PET-MAD ranked its faces and endings, and with D3 chose the arrangement, and but for magnetic metals and some other magnets set the film's thinning and inner displacements and each slab's far face, which DFT holds as they are. r²SCAN+rVV10 in our DFT code (PAW, 480 eV, dipole correction) relaxed up to 6 Å on each side of the interface, and the same atoms of each slab alone, for up to three pairs of endings. The values are those of the pair with the highest work of separation less the cost of its two cuts, which is the potential's less what the bare slabs gain in DFT.", "check_against_measurements": {"summary": "The works were compared with published values for 30 pairs. The 6 pairs of solid elements, whose values rest on estimated surface energies, were 0.27 J/m² off (root mean square), but the 24 of a metal on a carbide, nitride or boride, mostly measured as liquid drops and then raised by 28% (the median by which the solid metals' calculated surface energies exceed their liquids' measured surface tensions), were 1.3 J/m² too high on average, and their differences hardly beat predicting none (1.15 against 1.26 J/m²). The work functions of 41 faces, nearly all of elements, were 0.31 eV off, and 0.11 eV too low on average. Works between other compounds, and the distance, are unchecked. About a fifth of the library was added after this comparison: most of its magnets, ordered alloys and semimetals, every crystal of over 24 atoms, and those with Pr, Nd or a noble gas.", "properties": {"work of separation": {"bar": "missed, with an error in a change of 1.18 J/m², against a bar of 0.45 and 1.44 for predicting no change", "least_change_taken_as_resolved": "1.45 J/m²"}, "contact potential": {"bar": "missed, with an error in a change of 0.41 eV, against a bar of 0.30 and 0.82 for predicting no change", "least_change_taken_as_resolved": "0.45 eV"}}}, "warnings": ["Nothing tests how far the two crystals would react in time, or whether this interface could be grown. Other faces, endings or oxygen contents can give very different values."], "substrate": {"formula": "Ta2N", "space_group": "P-31m", "lattice_lengths_A": [5.279, 5.279, 4.923], "face": "(0001)", "cells_in_the_ending": 1, "outer_planes_before_relaxing": "Ta₃, N at 1.2 Å, Ta₃ at 2.4 Å", "on_the_relaxed_bare_face": "each element's outermost atom lies at a depth of 0.0 Å for Ta and 1.1 Å for N", "bare_work_function_eV": 4.92}, "film": {"formula": "LaRh2", "space_group": "Fd-3m", "lattice_lengths_A": [7.628, 7.628, 7.628], "face": "(111)", "cells_in_the_ending": 1, "outer_planes_before_relaxing": "Rh, La at 0.6 Å, Rh₃ at 2.2 Å", "on_the_relaxed_bare_face": "each element's outermost atom lies at a depth of 0.0 Å for Rh and 0.3 Å for La", "note": "The lattice lengths are the unstrained crystal's, and the bare levels the strained film's.", "bare_work_function_eV": 3.06}, "fit": "1 cell of LaRh₂(111) on 1 of Ta₂N(0001), with [1-10] along [11-20], in 24.1 Å² and 45 atoms; the film is strained by −2.1% and −2.1% in the plane and +1.9% along its normal", "values": {"work_of_separation_J_per_m2": 3.67, "shortest_distance_across_A": 2.61, "contact_potential_eV": -1.86}, "standard_errors": {}, "definitions": {"work_of_separation_J_per_m2": "The energy to part the interface into two relaxed slabs, with the film still strained.", "shortest_distance_across_A": "The shortest distance between an atom of the substrate and one of the film.", "contact_potential_eV": "The film's work function less the substrate's, on the bare faces that join."}, "search": ["the learned potential PET-MAD, with D3's dispersion, relaxed 64 placings of 6 pairs of endings, and has a work of separation of 3.85 J/m² for this one", "Ta₂N ends, before relaxing and in one cell of its face, in Ta₃, N at 1.2 Å, Ta₃ at 2.4 Å", "LaRh₂ ends, before relaxing and in one cell of its face, in Rh, La at 0.6 Å, Rh₃ at 2.2 Å"], "other_endings": ["in the same DFT with Ta₂N ending in N, Ta₃ at 1.2 Å, N at 2.5 Å (the cut goes through a plane of N₂, and leaves it partly filled, with N), which ranks 0.16 J/m² behind: contact potential −1.78 eV and work of separation 3.28 J/m², with a bare work function of 4.84 eV for Ta₂N and Rh–N nearest across (its joined cell's furthest atom, of N, moved 0.28 Å)", "in the same DFT with Ta₂N ending in N₂, Ta₃ at 1.2 Å, N at 2.5 Å, which ranks 0.89 J/m² behind: contact potential −1.83 eV and work of separation 2.77 J/m², with a bare work function of 4.89 eV for Ta₂N and Rh–N nearest across (its joined cell's furthest atom, of N, moved 0.20 Å)"], "bonding": "shortest distance across 2.61 Å (Rh–Ta, the film's atom first); contacts within 1.17 times their covalent radii and 0.7 Å of both atoms' shortest: Rh–Ta 12.4 per nm² at 2.61–2.62 Å", "structure": {"cell_A": [[5.279, 0.0, 0.0], [-2.64, 4.572, 0.0], [0.0, 0.0, 43.2]], "symbols": "N N Ta Ta Ta N Ta Ta Ta N N Ta Ta Ta N Ta Ta Ta N N Ta Ta Ta N Ta Ta Ta La Rh Rh Rh La Rh La Rh Rh Rh La Rh La Rh Rh Rh La Rh", "substrate_atoms": 27, "positions_from_the_learned_potential_A": [[2.64, 1.53, 7.58], [0.0, 3.05, 7.58], [1.8, 0.0, 8.53], [-0.9, 1.56, 8.53], [1.74, 3.02, 8.53], [0.0, 0.0, 9.76], [0.88, 4.57, 10.95], [3.52, 3.04, 10.94], [0.88, 1.53, 10.95], [2.64, 1.53, 12.19], [-0.0, 3.05, 12.18], [1.76, -0.0, 13.44], [-0.88, 1.52, 13.44], [1.76, 3.05, 13.44], [0.0, 0.0, 14.65], [0.88, 4.57, 15.87], [3.52, 3.05, 15.86], [0.88, 1.52, 15.87], [2.64, 1.53, 17.12], [0.0, 3.05, 17.11], [-0.89, 4.57, 18.36], [4.4, 1.51, 18.35], [1.77, 3.05, 18.36], [0.0, 0.01, 19.53], [3.5, 0.04, 20.76], [3.51, 3.03, 20.77], [0.91, 1.55, 20.75], [-0.02, 0.06, 35.62], [3.93, 2.33, 34.14], [2.64, 0.07, 34.13], [1.32, 2.32, 34.12], [-0.02, 0.05, 32.39], [-0.02, 3.1, 31.95], [2.62, 1.57, 31.3], [1.31, 3.86, 29.66], [-0.02, 1.58, 29.65], [-1.34, 3.86, 29.65], [2.62, 1.59, 28.0], [-0.02, 0.06, 27.39], [-0.02, 3.11, 26.85], [1.32, 0.8, 25.19], [2.62, 3.08, 25.19], [3.94, 0.81, 25.18], [0.0, 3.05, 23.58], [2.63, 1.53, 22.69]], "relaxed_positions_A": [[2.64, 1.53, 7.58], [0.0, 3.05, 7.58], [1.8, 0.0, 8.53], [-0.9, 1.56, 8.53], [1.74, 3.02, 8.53], [0.0, 0.0, 9.76], [0.88, 4.57, 10.95], [3.52, 3.04, 10.94], [0.88, 1.53, 10.95], [2.64, 1.53, 12.19], [-0.0, 3.05, 12.18], [1.76, 0.0, 13.44], [-0.88, 1.52, 13.44], [1.76, 3.05, 13.44], [0.0, 0.0, 14.65], [0.88, 4.57, 15.86], [3.52, 3.05, 15.86], [0.88, 1.53, 15.86], [2.64, 1.53, 17.11], [0.0, 3.05, 17.11], [-0.88, 4.58, 18.35], [4.4, 1.52, 18.35], [1.77, 3.05, 18.35], [-0.0, 0.01, 19.54], [3.48, 0.01, 20.74], [3.54, 3.02, 20.74], [0.9, 1.56, 20.76], [-0.0, 0.03, 35.58], [3.94, 2.3, 34.1], [2.65, 0.04, 34.09], [1.33, 2.29, 34.08], [-0.01, 0.02, 32.34], [-0.01, 3.07, 31.9], [2.63, 1.54, 31.25], [1.32, 3.83, 29.61], [-0.01, 1.55, 29.61], [-1.33, 3.83, 29.6], [2.63, 1.55, 27.92], [-0.01, 0.03, 27.37], [-0.01, 3.07, 26.82], [1.28, 0.82, 25.15], [2.67, 3.07, 25.14], [3.93, 0.75, 25.15], [-0.01, 3.07, 23.6], [2.64, 1.54, 22.7]], "largest_force_eV_per_A": 0.057}, "run_times": ["structure search with the learned potential PET-MAD and D3 (45 atoms): 133 s on 16 vCPUs (Intel Xeon).", "r²SCAN+rVV10 relaxation of a slab in our DFT code, 5 runs (27 to 45 atoms): 38 to 374 s each on 16 vCPUs (AMD EPYC, Intel Xeon).", "r²SCAN+rVV10 single point of a slab in our DFT code, 5 runs (27 to 45 atoms): 42 to 175 s each on 16 vCPUs (AMD EPYC, Intel Xeon).", "r²SCAN+rVV10 relaxation of a slab in our DFT code, 2 runs (18 to 45 atoms): 124 to 587 s each on 16 vCPUs (Intel Xeon).", "r²SCAN+rVV10 single point of a slab in our DFT code, 2 runs (18 to 45 atoms): 113 to 541 s each on 16 vCPUs (Intel Xeon)."]}